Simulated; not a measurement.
{"formula": "Y6CoRh5", "space_group": "Cmmm", "property": "electric field gradients and quadrupole couplings", "method": {"name": "r²SCAN", "program": "dft", "known_error": "In our tests on 74 crystals, none a known magnet or with a U, 83 quadrupole couplings lay typically 10% from the measured ones, but small ones can be far off, and in four salts with nearly degenerate d orbitals Fe's Mössbauer splittings were mostly 1.6 to 3 times too large."}, "notes": ["The gradients are for atoms at rest. Vzz is the tensor's principal value of largest size. A coupling is the size of eQVzz/h, for the isotope's tabulated quadrupole moment Q (Stone, IAEA, INDC(NDS)-0833, 2021). A site's number counts its element's sites in the structure's order.", "The gradients are those of the magnetic state, whose order, uneven filling of the orbitals or slight distortion can give a site a gradient or an asymmetry that the structure's symmetry forbids. Where it makes a site's atoms differ, the largest is given. An NQR line leaves out the hyperfine field of that order, which would split it.", "The remaining notes are on the crystal's structure and ground state.", "r²SCAN puts the magnetic metals Cr, Fe and Co too low in energy beside many of their compounds, so one that has been made can seem unstable, most of all where that element is among its competing phases.", "r²SCAN can give a metal moments that are too large, or that the real one lacks, and can choose the wrong order."], "caution": "Some of these results are doubtful; see the notes after them.", "structure": {"cell": {"a": 4.829, "b": 14.476, "c": 6.831}, "sites": [["Y", "4k", 0, 0, 0.2492], ["Y", "8n", 0, 0.3337, 0.2493], ["Co", "2b", 0.5, 0, 0], ["Rh", "2c", 0.5, 0, 0.5], ["Rh", "4i", 0, 0.166, 0], ["Rh", "4j", 0, 0.1676, 0.5]], "relaxed_in": "r²SCAN", "starting_structure": "a calculated one from the Alexandria database"}, "values": {"sites": {"Y1": {"Vzz_1e21_V_per_m2": -0.96, "asymmetry": 0.72}, "Y2": {"Vzz_1e21_V_per_m2": 0.92, "asymmetry": 0.26}, "Co": {"Vzz_1e21_V_per_m2": -0.75, "asymmetry": 0.03, "Vzz_axis": "along c", "isotope": "59Co", "quadrupole_coupling_size_MHz": 7.58, "highest_NQR_line_MHz": 1.62}, "Rh1": {"Vzz_1e21_V_per_m2": -2.05, "asymmetry": 0.14}, "Rh2": {"Vzz_1e21_V_per_m2": null}, "Rh3": {"Vzz_1e21_V_per_m2": null}}}, "ground_state": {"method": "r²SCAN", "program": "dft", "energy_above_hull_meV_per_atom": 17, "magnetic_order": "ferromagnetic"}, "notes_on_the_results": {"notes": ["In 10²¹ V/m², Vzz comes out as +0.62 (asymmetry 0.13) at Rh2 and −0.48 (asymmetry 0.04) at Rh3. That isn't given as a value, since it changes much with the k-points.", "At Co, a coarser mesh of k-points changes the gradient by 6%.", "By Löwdin's projections, Co's d orbitals hold 7.85 electrons, and dxy + dx²−y² − (dxz + dyz)/2 − dz² is −0.03, with z along the axis of Vzz. These counts move charge from anions to cations, so they compare only between sites with like neighbours, and to about 0.03 electron. A positive imbalance makes Vzz more positive, but uneven p orbitals, which aren't counted, often outweigh it.", "At Y1, Y2 and Rh1, a coarser mesh of k-points may change the gradient by up to a quarter, or by 0.04 × 10²¹ V/m² where it is small."]}, "run_times": {"this_property": ["r²SCAN single point with electric field gradients, 2 runs (12 atoms, spin-polarised): 46 s (420 k-points) and 88 s (900 k-points) on 16 vCPUs (AMD EPYC).", "r²SCAN single point (12 atoms, 384 k-points, spin-polarised): 53 s on 16 vCPUs (AMD EPYC).", "Together these used 50 vCPU-minutes."]}}